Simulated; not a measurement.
{"fragment": "RhCl(PF3)2", "formula": "RhP2ClF6", "covered_by": "Si*, 8 in the cell, or 4.5 a nm²", "face": "Rh(211)", "about": "Part of a network of reactions for the thermal atomic layer deposition of Rh on itself. The slab was cut from the crystal at rev-vdW-DF2's lattice (a = 3.811 Å), and is 8.4 Å thick, with its lowest 50% of atoms held. It has (111) terraces three atoms wide, between (100) steps. In rev-vdW-DF2's tests of this slab with Cl, CO and an adatom, a finer k-mesh than the energies' moved an energy of adsorption by up to 0.02 eV (1.3%), a wider cell (where the site was the same) by 0.006 eV (0.4%), and more held layers by 0.03 eV (1.7%), where the percentages are of those energies' mean size. The clean slab has no moment in rev-vdW-DF2, but r²SCAN+rVV10 has a magnetic state that is 2 meV an atom lower, which isn't used.", "method": "Plane-wave PAW DFT in our DFT code. rev-vdW-DF2 made the structures and vibrations, from starts that learned potentials proposed, and r²SCAN+rVV10, optB88-vdW and RPBE are single points on those structures. optB88-vdW is close kin to rev-vdW-DF2, so their agreement shows little. RPBE has no dispersion, so it binds large fragments too weakly, to the slab and to each other. A star marks what is adsorbed. Energies are electronic, with no zero-point energy unless they say so. PET-MAD ran with D3 dispersion. The slab is Rh120, with its lowest 60 atoms held, in a cell of 1.78 nm² by 27.5 Å, with a dipole correction. Its k-mesh is 2×2 shifted for structures and 2×2 shifted for energies, which are extrapolated from a Gaussian smearing of 0.2 eV. Each energy had a search for lower electronic states. rev-vdW-DF2's also tested for a magnet, and the other methods have spin only where it found one. In a bond or a structure the slab's atoms are marked (s) and the layer's (l), and z is from the slab's highest atom under the layer alone. Atoms count as bonded within 1.22 times the sum of their covalent radii plus 0.1 Å, and hollows of different stacking aren't told apart. Wavenumbers are with the slab held still, so by the reduced mass the stretch of a bond to one of its atoms is too low, by up to about half where that atom is much the lighter. The layer is held still too, so the stretch of a heavy atom's bond to one of its light atoms can be several times too low. The layer serves as the surface. Its atoms stay near their places in the lowest arrangement found in which all touch the slab, and none of the slab's moves by over about 1.8 Å. Each energy is taken against that layer alone. Whatever the equation names is added to the whole layer. Whether such a layer would form, or last at a process's temperature, isn't tested here.", "the_layer_alone_in_rev-vdW-DF2": {"copies_by_their_bonds": {"Si to 5 Rh": 8}, "contacts_of_bonding_length_between_copies": {"Si–Si": 6}}, "known_errors": ["Against 9 binding energies of H, O and small molecules on Ru, Rh and Ir, derived from measurements, the mean absolute error was 0.33 eV (29% of the mean size) in rev-vdW-DF2, 0.49 (43%) in r²SCAN+rVV10, 0.33 (29%) in optB88-vdW and 0.29 (25%) in RPBE. In rev-vdW-DF2, all of them were too strong. RPBE's error is mostly that of NH₃ and two alkanes, which it binds too weakly or not at all. In rev-vdW-DF2, 7 differences between them of over 0.2 eV (0.61 on average) were 25% off, and 100% had the right sign. So rev-vdW-DF2 missed our pass mark (0.2 eV and 25%, with differences under 50% off and 85% right in sign). Trends between faces are barely tested. No measured case had a halogen, a precursor or a large ligand, or was on Mo or a compound.", "In all 26 whole reactions that were checked against tabulated enthalpies (of metal halides, carbonyls and RuO₄), all four methods put the way from the gaseous precursor to the film too far uphill, by a mean 1.6 to 1.9 eV a molecule (47% to 57% of the mean size). Their spread doesn't show this error, and how it's shared among the steps is unknown.", "That check is of clean faces. Among spectators only two values were checked, water's binding among O on Ru and CO's barrier to burning among O on Rh (with 0.44 of a layer, against the measured 0.5), and the mean absolute error was 0.18 eV (20% of the mean size) in rev-vdW-DF2, 0.33 (37%) in r²SCAN+rVV10, 0.18 (21%) in optB88-vdW and 0.27 (30%) in RPBE. These are too few for a pass.", "A lower arrangement may exist. A fragment that is no step's reactant has seldom had such a start.", "Of 161 random states and tops on covered faces, a search twice as long from another seed found one lower by over 0.1 eV for 29 (18%), by 1.12 eV at most, and only a higher one for 25. It found one for 1 of the 2 that had none.", "In 14 random cases with no spin in the narrower cells, VASP's r²SCAN+rVV10 gave the saddles' heights over their two ends within 0.008 eV of this program's on average (1.0% of their mean size), and 0.04 eV at worst."], "search": "The learned potential PET-MAD relaxed 112 starts, and then 96 changes to the lowest. The starts brought the free molecule down onto the layer, and as that could bond its centre to the surface, 72 more were docked. Another learned potential relaxed the lowest again, with more starts. DFT relaxed 5 of the proposed structures.", "reaction": "RhCl(PF3)2(g) → RhCl(PF3)2*", "its_energy_eV": {"covered": {"rev-vdW-DF2": -4.19, "r²SCAN+rVV10": -4.7, "optB88-vdW": -4.19, "RPBE": -2.5, "range": "2.20 eV, 56% of their mean size (0.51 eV without RPBE)", "signs": "agree"}, "clean": {"rev-vdW-DF2": -4.24, "r²SCAN+rVV10": -4.8, "optB88-vdW": -4.23, "RPBE": -2.22}}, "rise_from_the_clean_face_eV": {"rev-vdW-DF2": 0.05, "r²SCAN+rVV10": 0.1, "optB88-vdW": 0.04, "RPBE": -0.28, "range": "0.38 eV, 323% of their mean size (0.06 eV without RPBE)", "signs": "differ, but only by RPBE's"}, "in_rev-vdW-DF2": {"bonded": "Rh to 2 Rh and 2 Si; Cl to 2 Rh", "bonded_on_the_clean_face": "Rh to 5 Rh; Cl to 3 Rh; P to 1 Rh", "bonds_to_the_slab_Å": {"Rh1–Si(l)": [2.4, 2.48], "Rh1–Rh(s)": [2.8, 2.95], "Cl2–Rh(s)": [2.42, 2.43]}, "own_bonds_Å": {"Rh1–P4": 2.25, "F3–P4": 1.58, "P4–F5": 1.58, "P4–F6": 1.59, "Rh1–P8": 2.2, "F7–P8": 1.58, "P8–F9": 1.58, "P8–F10": 1.58}, "bader_charge_e": -0.64, "bader_charges_e": {"Rh1": -0.3, "Cl2": -0.42, "F3": -0.8, "P4": 2.41, "F5": -0.78, "F6": -0.81, "F7": -0.79, "P8": 2.44, "F9": -0.8, "F10": -0.8}, "work_function_eV": {"the_layer_alone": 5.2, "with_it": 5.22}, "wavenumbers_cm-1": "18 23 33 45 47 79 85 86 100 135 142 164 177 192 213 222 237 266 336 347 352 362 475 491 774 802 817 826 833 851", "structure_Å": "Rh1 0.00 0.00 1.72; Cl2 2.21 1.84 1.92; F3 0.60 -2.92 3.09; P4 1.21 -1.48 2.90; F5 1.41 -1.13 4.42; F6 2.71 -1.91 2.63; F7 -0.80 0.51 4.86; P8 -1.21 0.81 3.37; F9 -2.73 0.39 3.48; F10 -1.39 2.37 3.52; Rh(s) 1.03 -1.13 -0.63; Rh(s) 0.48 1.51 -0.77; Si(l) -1.79 1.05 0.36; Si(l) -1.29 -1.57 0.43; Rh(s) 2.98 0.65 -0.03; Rh(s) 2.40 3.30 -0.01"}, "doubts": ["Some of these results are doubtful; see the notes after them."], "notes_on_the_results": {"doubts": ["RhCl(PF3)2* is 0.23 eV higher in rev-vdW-DF2 in the lowest pose found with no bond past the usual limit.", "On PET-MAD 50 of 112 starts of RhCl(PF3)2* broke up, so it may split as it lands. Its state is only the lowest that stayed whole.", "RhCl(PF3)2* on the clean face is 0.16 eV higher in rev-vdW-DF2 in the lowest pose found with no bond past the usual limit.", "In rev-vdW-DF2 3 of 5 starts of RhCl(PF3)2* on the clean face didn't stay as they were. The lowest of those became Rh(PF3)* + PF3* + Cl*, 0.68 eV below the given state, which may be short-lived.", "On PET-MAD 63 of 112 starts of RhCl(PF3)2* on the clean face broke up, so it may split as it lands. Its state is only the lowest that stayed whole."]}, "run_times": ["a search for a fragment's layers with the learned potential PET-MAD (162 atoms): 6,352 s on 16 vCPUs (Intel Xeon).", "anneals by molecular dynamics, and relaxations with a learned potential, and not DFT (128 atoms): 90 s on one shared H100.", "relaxations with a learned potential, and not DFT, 2 runs (128 to 138 atoms): 1 to 44 s each on one shared H100.", "rev-vdW-DF2 relaxation of a slab in our DFT code, 9 runs (128 to 138 atoms): 144 to 1,894 s each on 16 vCPUs (AMD EPYC, Intel Xeon).", "rev-vdW-DF2 single point on a slab in our DFT code, with a search for lower electronic states, 4 runs (128 to 138 atoms): 108 to 874 s each on 16 vCPUs (AMD EPYC, Intel Xeon).", "a search for a fragment's poses with the learned potential PET-MAD (138 atoms): 3,753 s on 16 vCPUs (Intel Xeon).", "r²SCAN+rVV10 single point on a slab in our DFT code, with a search for lower electronic states, 2 runs (128 to 138 atoms): 305 to 427 s each on 16 vCPUs (AMD EPYC).", "optB88-vdW single point on a slab in our DFT code, with a search for lower electronic states, 2 runs (128 to 138 atoms): 94 to 135 s each on 16 vCPUs (AMD EPYC).", "RPBE single point on a slab in our DFT code, with a search for lower electronic states, 2 runs (128 to 138 atoms): 97 to 199 s each on 16 vCPUs (AMD EPYC, Intel Xeon).", "rev-vdW-DF2 force constants of an adsorbate by finite differences in our DFT code, 2 runs (138 atoms): 2,022 to 2,112 s each on 16 vCPUs (Intel Xeon)."]}